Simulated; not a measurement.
{"formula": "Y3Ti2Al9", "space_group": "Immm", "property": "plasma frequency and Fermi velocity", "method": {"name": "r²SCAN", "program": "The DFT code and BoltzTraP2 26.3.1", "known_error": "In our tests on 28 metals, its plasma frequencies missed the measured ones by 13% in the median and were mostly too high, most of all in the magnets Fe and FeSn, at 1.7 and 2.6 times the measured."}, "notes": ["BoltzTraP2 interpolated the bands from 3230 irreducible k-points. The sums over the Fermi surface are at 300 K, without spin–orbit coupling. The plasma frequency is Drude's, unscreened. All electrons are taken to have one mean free path λ, which isn't calculated. Correlations that make electrons heavier are left out.", "These are the figures of the magnetic order that is given, and can change much with that order."], "caution": "The crystal's structure or ground state is in some doubt; see the notes after the results.", "values": {"plasma_frequency_eV": 2.01, "rms_fermi_velocity_1e5_m_per_s": 2.95, "resistivity_times_mean_free_path_1e-16_ohm_m2": 38.9, "lowest_plasma_frequency_eV": 1.82, "highest_plasma_frequency_eV": 2.15, "resistivity_times_mean_free_path_along_best_axis_1e-16_ohm_m2": 36.3, "resistivity_times_mean_free_path_along_worst_axis_1e-16_ohm_m2": 43.3}, "structure": {"cell": {"a": 4.33, "b": 9.617, "c": 13.228}, "sites": [["Y", "2a", 0, 0, 0], ["Y", "4i", 0, 0, 0.2995], ["Ti", "4h", 0, 0.1807, 0.5], ["Al", "2d", 0.5, 0, 0.5], ["Al", "8l", 0, 0.2818, 0.1339], ["Al", "8l", 0, 0.3616, 0.3416]], "relaxed_in": "r²SCAN", "starting_structure": "a calculated one from the Alexandria database"}, "ground_state": {"method": "r²SCAN", "program": "dft", "energy_above_hull_meV_per_atom": 88, "magnetic_order": "antiferromagnetic"}, "notes_on_the_results": {"notes": ["The plasma frequency is 2.15 eV along c, 2.06 along a and 1.82 along b, with a root mean square of 2.01. On their own k-mesh, these sums have 0.35 states per eV and atom at the Fermi level.", "The resistivity times λ is 36.3 × 10⁻¹⁶ Ω m² along a, 37.8 along c and 43.3 along b, with a harmonic mean of 38.9.", "The remaining notes are on the crystal's structure and ground state.", "Only some starts reach its moments, and DFT often gives such a metal moments that the real one lacks, so this one's may not be real."]}, "run_times": {"this_property": ["r²SCAN single point with band energies, 19 runs (28 atoms, 162 k-points, spin-polarised): from 47 s (bands at 36 k-points) to 4.5 min (bands at 484 k-points) on 16 vCPUs, summing to 38 min.", "BoltzTraP2, band interpolation and Boltzmann transport, 5 runs (28 atoms, 24 bands): from 3 s (36 irreducible k-points) to 11 s (1,197 irreducible k-points) on 4 vCPUs, summing to 26 s.", "BoltzTraP2, band interpolation and Boltzmann transport (28 atoms, 24 bands, 3,230 irreducible k-points): 47 s on 32 vCPUs (Intel Xeon).", "Together these used 11 vCPU-hours."]}}